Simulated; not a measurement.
{"formula": "Sc5AuSb2", "space_group": "Pbam", "property": "plasma frequency and Fermi velocity", "method": {"name": "r²SCAN", "program": "The DFT code and BoltzTraP2 26.3.1", "known_error": "In our tests on 28 metals, its plasma frequencies missed the measured ones by 13% in the median and were mostly too high, most of all in the magnets Fe and FeSn, at 1.7 and 2.6 times the measured."}, "notes": ["BoltzTraP2 interpolated the bands from 693 irreducible k-points. The sums over the Fermi surface are at 300 K, without spin–orbit coupling. The plasma frequency is Drude's, unscreened. All electrons are taken to have one mean free path λ, which isn't calculated. Correlations that make electrons heavier are left out.", "These are the figures of the magnetic order that is given, and can change much with that order.", "The remaining notes are on the crystal's structure and ground state.", "r²SCAN can give a metal moments that are too large, or that the real one lacks, and can choose the wrong order."], "caution": "The crystal's structure or ground state is in some doubt; see the notes after the results.", "values": {"plasma_frequency_eV": 1.86, "rms_fermi_velocity_1e5_m_per_s": 2.06, "resistivity_times_mean_free_path_1e-16_ohm_m2": 32.4, "lowest_plasma_frequency_eV": 1.62, "highest_plasma_frequency_eV": 2.21, "resistivity_times_mean_free_path_along_best_axis_1e-16_ohm_m2": 24.9, "resistivity_times_mean_free_path_along_worst_axis_1e-16_ohm_m2": 39.4, "spin_polarisation_of_current_percent": -5}, "structure": {"cell": {"a": 7.352, "b": 11.32, "c": 4.402}, "sites": [["Sc", "2a", 0, 0, 0], ["Sc", "4g", 0.1571, 0.2833, 0], ["Sc", "4h", 0.1913, 0.5668, 0.5], ["Au", "2c", 0, 0.5, 0], ["Sb", "4h", 0.0687, 0.8279, 0.5]], "relaxed_in": "r²SCAN", "starting_structure": "a calculated one from the Alexandria database"}, "ground_state": {"method": "r²SCAN", "program": "dft", "energy_above_hull_meV_per_atom": 71, "magnetic_order": "ferromagnetic", "kind_of_order_is_decided_in_this_method": false}, "notes_on_the_results": {"notes": ["The plasma frequency is 2.21 eV along c, 1.69 along a and 1.62 along b, with a root mean square of 1.86.", "The resistivity times λ is 24.9 × 10⁻¹⁶ Ω m² along c, 37.1 along a and 39.4 along b, with a harmonic mean of 32.4.", "The mean plasma frequency is 1.28 eV for the majority spin and 1.35 eV for the minority spin, which add in squares. In these sums the two spins have 0.44 and 0.27 states per eV and atom, with root-mean-square velocities of 1.80 and 2.44 × 10⁵ m/s. With one relaxation time, the current's spin polarisation is 5%, in favour of the minority spin.", "The remaining notes are on the crystal's structure and ground state.", "The magnetic order is undecided, since the lowest states are too close to rank with confidence."]}, "run_times": {"this_property": ["r²SCAN single point with band energies, 8 runs (16 atoms, 288 k-points, spin-polarised): from 53 s (bands at 346 k-points) to 2.1 min (bands at 347 k-points) on 16 vCPUs, summing to 13 min.", "BoltzTraP2, band interpolation and Boltzmann transport, 4 runs (16 atoms, 22 bands): from 4 s (48 irreducible k-points) to 9 s (693 irreducible k-points) on 4 vCPUs (AMD EPYC), summing to 25 s.", "Together these used 3.4 vCPU-hours."]}}